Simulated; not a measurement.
{"formula": "Ba3Pt2Ga9", "space_group": "Immm", "property": "orbital make-up of the electronic states", "method": {"name": "r²SCAN, with Löwdin's projections of the states", "program": "our DFT code", "known_error": "In our tests on 61 crystals, our DFT code and VASP agreed within 0.05 eV on a centre and 1 point on a share nine times in ten, but another choice of orbitals often changes a share by 10 to 60% of itself, and typically moves a centre by 0.1 eV, or by 0.3 for an early metal's d and 0.7 for a metal's p."}, "notes": ["Our DFT code projects the states on free atoms' orbitals, made orthogonal by Löwdin's method, and our own script averages over energy, so counts and shares are approximate.", "A shell's centre is the mean energy of the middle 80% of its filled states, over all its element's atoms, and its marks are the means around their 10% and 90% points. Its count includes its share of the bonds, so a formally empty shell has one too.", "Energies are from the Fermi level, and states are counted down to −12 eV, or −17 for Ba 5p, Ga 4s and Ga 4p. A shell may have gaps between its marks, so its centre is a mean and needn't be a level. Weight in a distant band can pull a mark far out, and the centre too.", "Densities of states are of both spins, and are converged to about 5%, except beside narrow peaks and in dips. Those at the Fermi level are averaged over about 0.1 eV, so beside a steep edge they take in its tail.", "The rest of the states lies in shells that aren't named, such as most elements' outer s, or in no orbital, as between the atoms. Most metals' empty p shells aren't projected on, so their neighbours' counts and shares take in part of that weight.", "The empty d shell of Ba is projected on for the shares, and not for the counts.", "The d shell of Ba is wide enough to take in part of the neighbours' states, so its weight at the Fermi level can be too high.", "These states are calculated without spin–orbit coupling, which would split Ba 5p and Pt 5d."], "structure": {"cell": {"a": 4.369, "b": 11.581, "c": 12.64}, "sites": [["Ba", "2a", 0, 0, 0], ["Ba", "4i", 0, 0, 0.3018], ["Pt", "4h", 0, 0.2253, 0.5], ["Ga", "2d", 0.5, 0, 0.5], ["Ga", "8l", 0, 0.2955, 0.112], ["Ga", "8l", 0, 0.3239, 0.3218]], "relaxed_in": "r²SCAN", "starting_structure": "a calculated one from the Alexandria database"}, "values": {"filled_shells": {"Ba 5p": {"electrons_per_atom": 5.9, "centre_eV": -13.86, "lower_mark_eV": -14.6, "upper_mark_eV": -12.6}, "Pt 5d": {"electrons_per_atom": 9.0, "centre_eV": -3.64, "lower_mark_eV": -5.6, "upper_mark_eV": -2.0}, "Ga 4s": {"electrons_per_atom": 1.2, "centre_eV": -6.31, "lower_mark_eV": -9.5, "upper_mark_eV": -2.0}, "Ga 4p": {"electrons_per_atom": 2.3, "centre_eV": -3.29, "lower_mark_eV": -8.8, "upper_mark_eV": -0.7}}, "states_at_the_fermi_level_per_eV_per_atom": 0.38, "mean_states_per_eV_per_atom_in_ranges_from_the_fermi_level": {"−1.5 to 0 eV": 0.41, "−0.3 to 0 eV": 0.3, "0 to 0.3 eV": 0.42, "0 to 1.5 eV": 0.42}, "shares_at_the_fermi_level_percent": {"Ga 4p": 51, "Ba 5d": 27, "Pt 5d": 9, "Ga 4s": 6, "the rest": 6}, "states_at_the_fermi_level_per_eV_per_atom_of_its_element": {"Ba 5d": 0.49, "Pt 5d": 0.25, "Ga 4s": 0.037, "Ga 4p": 0.3}}, "ground_state": {"method": "r²SCAN", "program": "our DFT code", "energy_above_hull_meV_per_atom": 92, "magnetic_order": "none"}, "notes_on_the_results": {"notes": ["Within 1.5 eV of the Fermi level the density of states, per eV and atom and averaged over about 0.1 eV, is highest (0.66) at the lower end of that range. Within 1.5 eV of the Fermi level it is lowest (0.28) at −0.20 eV."]}, "run_times": {"this_property": ["Our DFT code, r²SCAN single point with density of states, 2 runs (14 atoms, 9×9×9 k-mesh, 16×16×16 k-mesh for the density of states): 2.4 to 5.6 min each on 16 vCPUs (Intel Xeon).", "Of these, the runs added for the analysis of the shells (methods run: r²SCAN) used 90 vCPU-minutes.", "Of these, the runs added for the analysis of the Fermi level (methods run: r²SCAN) used 38 vCPU-minutes.", "A calculation may also rest on runs that weren't added for it."]}}